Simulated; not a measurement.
{"formula": "ScMgCuAu", "space_group": "F-43m", "property": "optical response and colour of a metal", "method": {"name": "r²SCAN", "program": "dft", "known_error": "In our tests on 21 metals, its reflectance near 633 nm missed the measured one by 4 percentage points in the median, but by 19 to 28 in copper, TiN and AuAl₂, and in an earlier test by 38 in VN."}, "notes": ["The spectrum is that of independent particles, without local fields or spin–orbit coupling. The free electrons' damping isn't calculated, but taken as 0.1 eV. The transitions between bands are smeared by 0.1 eV, and their lifetimes, which would smooth peaks and dips, are left out.", "A reflectance is a flat surface's at normal incidence, and the colour is that of its mirror reflection in daylight. They and ε are means over polarisations. The film is free-standing and has that mean ε, and the sunlight is AM1.5G. The sphere is far smaller than the wavelength, and a value for a range is a mean over photon energy.", "r²SCAN puts the filled d bands of Cu and Au too high, so any transitions from them begin too low, in a true metal by some tenths of an eV.", "The lowest plasmon is taken as the first energy at which ε₁ rises through zero with an ε₂ under 2, or under 5 if that zero is sharp. The strongest peak of energy loss can lie far higher. Over 8 eV ε₁ often grazes zero, so the plasmon can be many eV wide, and another zero could have counted. Its energy hasn't been tested against measurement."], "structure": {"cell": {"a": 6.507}, "sites": [["Sc", "4a", 0, 0, 0], ["Mg", "4b", 0.5, 0.5, 0.5], ["Cu", "4c", 0.25, 0.25, 0.25], ["Au", "4d", 0.75, 0.75, 0.75]], "relaxed_in": "r²SCAN", "starting_structure": "a calculated one from the Open Quantum Materials Database"}, "values": {"unscreened_plasma_energy_of_free_electrons_eV": 5.93, "lowest_plasmon_eV": 11.36, "interband_onset_eV": null, "reflectance_percent": {"450 nm": 38, "550 nm": 44, "633 nm": 63, "650 nm": 68}, "permittivity_at_633_nm": {"ε1": -6.2, "ε2": 5.8}, "interband_ε2": {"0.5 eV": 100, "0.75 eV": 53, "1 eV": 23, "1.25 eV": 11, "1.5 eV": 7.9, "2 eV": 5.4, "3 eV": 8.0, "5 eV": 7.3}, "plasmonic_quality_−ε1/ε2_at_633_nm": 1.1, "colour_CIELAB": {"L*": 75, "a*": 7, "b*": 10, "C*": 12}, "sunlight_absorbed_by_an_opaque_piece_percent": 31, "daylight_through_a_10_nm_film_percent": 48, "absorption_of_a_small_sphere_in_water_um2_per_um3": {"400 to 700 nm": 31, "700 to 1350 nm": 3.7}, "mean_interband_ε2_from_800_to_2500_nm": 35}, "ground_state": {"method": "r²SCAN", "program": "dft", "energy_above_hull_meV_per_atom": 30, "magnetic_order": "none"}, "notes_on_the_results": {"notes": ["The mean ε₁ first rises through zero at 2.80 eV, but with an ε₂ of 7.3 that is too damped to count as a plasmon. The lowest zero that is sharp, or has little loss, is the plasmon at 11.36 eV.", "Up to 8 eV, the mean ε₂ of the transitions between bands has local peaks of 99 at 0.5 eV, 7.9 at 3.8 eV, 9.4 at 5.3 eV and 5.5 at 7.2 eV. It is already over 1 at 0.3 eV, the lowest energy that is looked at, so no onset is given. A clear window, in which it stays under 1 just above the plasmon, is looked for only where the plasmon lies under 5 eV.", "Between 0.5 and 5 eV, a small sphere of it in water absorbs with its most prominent peak at 4.60 eV, where its cross-section for each volume is 58 μm² per μm³ and ε is −0.01 + 6.6i. The sphere's plasmon needs ε₁ near −3.5 and a small ε₂."]}, "run_times": {"this_property": ["r²SCAN single point with independent-particle optics (4 atoms, 1,024 k-points, 58 bands, k·p interpolation between the k-points): 27 s on 4 vCPUs (AMD EPYC)."]}}